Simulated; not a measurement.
{"material": "amorphous SiO₂/largely crystalline HfO₂ with an oxide layer of 75% Ba and 25% Po", "family": "dipole layers between amorphous silica and largely crystalline hafnia", "design": {"dopant": "Ba", "codopant": "Po", "share": 25}, "added_cations_1e14_per_cm2": {"Ba": 5.44, "Po": 1.81}, "method": "Learned potentials made this structure. NEP89 quenched the two films, and PET-MAD relaxed them, and then, with every mass set to 25 u, melted the middle of the stack at 5000 K, held it at 3200 K for 4.5 ps, cooled it to 1400 K in 9 ps and then to 100 K, and relaxed it. r²SCAN at 500 eV (PAW, Γ point, dipole correction) then relaxed it for up to 12 steps, towards 0.12 eV/Å. Atoms tagged 0 stayed where the potentials put them, and those tagged 2 moved as one body. The undoped stacks' and crystalline oxides' values were calculated beforehand in the DFT code, with the same PAW files. A threshold shift is the vacuum step of a blank, which is the same stack with a layer of HfO₂, less this stack's.", "check_against_measurements": "This method missed its check: for six elements, differences between mean shifts were 0.32 V off, where 0.25 was allowed and predicting no change gives 0.44. That supports a large change's direction, and not its size. The other quantities are unchecked. No measured shift was compared for Ba. No measured shift was compared for Po.", "limits": "There is no silicon channel, gate metal or fixed charge, and the layer was put at the interface by hand. The potentials have no explicit long-range electrostatics. PET-MAD's energies favour large dipoles more than r²SCAN's do, so it probably exaggerates differences between layers. The slab's free faces can set its gap. The melt's height is fixed by an assumed volume for each oxide, which the added thickness mostly repeats.", "note": "This is one small glass. Its step scatters from glass to glass by 0.6 to 1.2 V, depending on the layer, so only the mean of many is a prediction. A state's shares are as the DFT code divides it among the atoms, and another division would give other shares.", "zero_of_the_shifts": "The blank only adds HfO₂ to HfO₂, which should shift nothing, yet its vacuum step lies 0.26 ± 0.05 V from that of the stack with no layer, for an unknown cause. So the zero of these shifts is unsure by about that much, and those from the blank were mostly more negative than the measured ones.", "threshold_shift_of_all_cells_V": {"mean": -1.208, "standard_error": 0.083, "cells": 128, "mean_from_the_stack_with_no_layer": -0.944}, "r2SCAN": {"vacuum_step_hafnia_less_silica_eV": -0.598, "slab_gap_eV": 3.778, "highest_filled_state_shares": {"O": 0.84, "Si": 0.01, "Hf": 0.01, "Ba": 0.01, "Po": 0.13}, "lowest_empty_state_shares": {"O": 0.4, "Si": 0.0, "Hf": 0.6, "Ba": 0.0, "Po": 0.0}, "threshold_shift_V": -0.825, "largest_force_left_eV_per_angstrom": 0.358, "dopants": {"Ba": {"effective_coordination_number": 5.9, "oxygen_bond_angstrom": 2.731, "share_of_its_oxygens_on_Si": 0.65, "share_of_its_oxygens_on_Hf": 0.35}, "Po": {"effective_coordination_number": 3.29, "oxygen_bond_angstrom": 2.045, "share_of_its_oxygens_on_Si": 0.14, "share_of_its_oxygens_on_Hf": 0.57}}, "Si_O_Si_bridges": 43, "oxygens_on_one_Si": 10, "O_O_bonds": 0}, "structure_from_the_learned_potentials": {"cell_angstrom": [10.5, 10.5, 30.0], "elements": "O O Si O O O O O O Si Si O Si Si Si O O O Si O O O Si O O O Si Si O O Si O O O Si O Si O O Si O O O O O Si O Si O Si Si O O Si Si Si O O O O O Si O O O O Si Si O O O O Hf Hf O Hf O O Hf O Hf O O Hf Hf O Hf O Hf O O O O O O Hf O O O O O Hf O Hf O O Hf Hf O O Hf O O O O O O O O O Hf O O O O Hf O O Hf Hf Hf O O Hf O Hf Hf O O O O O Hf O O O Ba Ba O O Ba O O O Ba O Ba O Po Po Ba O", "tags": "100001000111110101000100000111101001000111011101100111001001000100101010111212121111222121222211111122111121212122212122121122121111222222221122111111111111111111", "positions_angstrom": [[5.014, 4.332, 10.393], [2.27, 1.735, 8.627], [4.449, 5.534, 6.43], [8.019, 7.15, 5.437], [8.524, 3.012, 6.661], [10.368, 5.61, 10.629], [5.318, 6.712, 5.689], [0.569, 9.319, 8.877], [6.514, 10.289, 7.927], [2.736, 0.668, 9.871], [1.231, 9.059, 11.698], [5.972, 8.691, 10.081], [10.161, 2.391, 12.691], [8.992, 10.146, 12.645], [6.81, 8.898, 8.745], [2.61, 2.704, 14.995], [5.598, 1.404, 6.064], [8.331, 9.09, 9.342], [6.651, 0.181, 6.329], [6.735, 7.722, 7.635], [9.37, 0.597, 8.081], [1.889, 8.746, 13.117], [8.494, 4.187, 7.774], [1.124, 5.967, 8.552], [9.398, 8.479, 7.128], [2.342, 7.92, 7.406], [1.857, 1.486, 7.039], [9.689, 4.143, 10.419], [4.028, 1.295, 10.601], [9.433, 3.202, 13.894], [2.351, 1.425, 16.168], [7.057, 4.287, 8.474], [3.006, 3.412, 12.292], [2.818, 5.676, 6.335], [5.484, 4.293, 8.819], [1.054, 1.767, 13.227], [4.62, 2.615, 6.562], [8.17, 0.663, 5.892], [8.886, 5.684, 7.358], [6.246, 8.929, 11.711], [10.117, 9.229, 11.898], [6.194, 7.675, 12.633], [1.88, 10.378, 6.807], [4.409, 5.533, 12.753], [0.114, 3.162, 11.321], [1.309, 6.222, 10.175], [4.791, 5.529, 8.025], [2.563, 2.308, 13.386], [5.003, 9.891, 12.148], [1.972, 9.331, 8.041], [1.638, 6.504, 7.086], [8.201, 4.056, 10.944], [7.588, 9.837, 11.855], [3.774, 4.702, 11.571], [9.27, 1.555, 6.757], [6.573, 7.714, 6.015], [1.471, 7.746, 10.696], [0.367, 1.914, 6.48], [4.869, 4.063, 5.83], [5.964, 1.93, 12.271], [4.868, 2.918, 8.164], [9.285, 6.987, 6.476], [3.149, 9.836, 9.033], [3.23, 2.237, 17.324], [9.59, 3.572, 8.802], [6.321, 9.27, 5.542], [4.705, 1.001, 12.096], [9.541, 9.507, 8.384], [1.745, 0.007, 10.998], [3.066, 2.214, 6.242], [2.598, 5.382, 10.663], [0.346, 6.641, 6.084], [4.892, 4.624, 20.482], [8.269, 4.399, 20.411], [10.17, 0.402, 20.809], [3.179, 0.696, 23.026], [6.845, 0.493, 20.85], [8.429, 9.788, 22.547], [4.915, 9.572, 20.355], [6.678, 7.382, 24.56], [10.231, 1.571, 18.542], [9.259, 2.946, 16.996], [10.186, 5.41, 20.774], [6.913, 1.624, 19.058], [10.179, 5.943, 23.037], [3.175, 4.569, 24.511], [8.432, 3.279, 24.133], [3.157, 6.652, 16.688], [4.93, 8.53, 24.131], [6.653, 8.493, 20.567], [1.43, 7.06, 22.745], [4.928, 1.814, 22.74], [4.929, 7.062, 22.742], [3.177, 9.82, 24.494], [10.198, 8.31, 20.681], [8.502, 9.584, 20.386], [0.791, 1.557, 16.682], [1.454, 0.367, 18.896], [4.935, 0.736, 19.093], [1.324, 8.194, 18.696], [10.177, 7.382, 24.56], [3.179, 5.943, 23.037], [3.195, 8.475, 20.42], [1.586, 4.48, 20.435], [3.118, 0.443, 20.939], [3.389, 3.274, 20.272], [6.678, 5.946, 23.034], [3.047, 1.599, 19.239], [10.183, 2.129, 24.554], [2.694, 10.449, 15.747], [8.429, 8.533, 24.132], [4.844, 5.688, 18.815], [8.434, 4.538, 22.554], [1.433, 1.813, 22.735], [1.424, 9.785, 22.547], [8.804, 2.689, 19.624], [6.681, 9.825, 24.503], [4.98, 8.287, 18.653], [4.934, 9.786, 22.548], [10.184, 4.572, 24.511], [1.399, 9.484, 20.402], [3.179, 2.126, 24.56], [6.651, 5.778, 20.868], [1.543, 5.664, 18.857], [4.925, 4.536, 22.555], [4.928, 3.279, 24.135], [8.376, 5.621, 18.886], [6.68, 4.572, 24.505], [3.168, 7.144, 18.553], [6.66, 7.104, 19.015], [10.177, 6.969, 19.085], [3.163, 5.73, 20.949], [8.428, 7.062, 22.743], [10.181, 0.694, 23.027], [6.679, 2.132, 24.556], [1.429, 8.529, 24.132], [6.679, 0.696, 23.028], [3.182, 7.38, 24.563], [10.178, 9.823, 24.502], [8.43, 1.813, 22.74], [10.158, 6.752, 17.026], [6.392, 3.346, 20.013], [1.432, 3.278, 24.133], [1.429, 4.534, 22.552], [8.521, 0.339, 18.657], [6.604, 2.162, 17.166], [4.062, 8.194, 14.212], [0.425, 8.997, 15.414], [7.041, 4.021, 15.166], [9.209, 1.2, 12.108], [4.856, 4.347, 16.471], [9.035, 10.149, 14.225], [6.708, 6.717, 16.948], [3.584, 1.084, 13.252], [1.062, 4.387, 16.586], [8.462, 8.141, 18.859], [7.337, 1.719, 10.277], [1.07, 2.935, 19.246], [8.034, 2.288, 15.522], [8.398, 5.844, 16.21], [7.055, 5.31, 12.769], [8.604, 6.812, 14.544]]}, "structure_after_r2SCAN": {"cell_angstrom": [10.5, 10.5, 30.0], "elements": "O O Si O O O O O O Si Si O Si Si Si O O O Si O O O Si O O O Si Si O O Si O O O Si O Si O O Si O O O O O Si O Si O Si Si O O Si Si Si O O O O O Si O O O O Si Si O O O O Hf Hf O Hf O O Hf O Hf O O Hf Hf O Hf O Hf O O O O O O Hf O O O O O Hf O Hf O O Hf Hf O O Hf O O O O O O O O O Hf O O O O Hf O O Hf Hf Hf O O Hf O Hf Hf O O O O O Hf O O O Ba Ba O O Ba O O O Ba O Ba O Po Po Ba O", "tags": "100001000111110101000100000111101001000111011101100111001001000100101010111212121111222121222211111122111121212122212122121122121111222222221122111111111111111111", "positions_angstrom": [[5.017, 4.344, 10.381], [2.27, 1.735, 8.627], [4.449, 5.534, 6.43], [8.019, 7.15, 5.437], [8.524, 3.012, 6.661], [10.441, 5.536, 10.664], [5.318, 6.712, 5.689], [0.569, 9.319, 8.877], [6.514, 10.289, 7.927], [2.768, 0.682, 9.853], [1.291, 9.097, 11.727], [5.959, 8.651, 10.062], [10.149, 2.311, 12.59], [8.966, 10.081, 12.678], [6.81, 8.898, 8.745], [2.493, 2.904, 14.627], [5.598, 1.404, 6.064], [8.329, 9.097, 9.342], [6.651, 0.181, 6.329], [6.735, 7.722, 7.635], [9.37, 0.597, 8.081], [2.018, 8.826, 13.109], [8.494, 4.187, 7.774], [1.124, 5.967, 8.552], [9.398, 8.479, 7.128], [2.342, 7.92, 7.406], [1.857, 1.486, 7.039], [9.726, 4.096, 10.4], [4.105, 1.306, 10.506], [9.554, 3.244, 13.755], [2.268, 1.706, 15.867], [7.057, 4.287, 8.474], [2.804, 3.279, 11.892], [2.818, 5.676, 6.335], [5.484, 4.293, 8.819], [1.028, 1.589, 13.063], [4.62, 2.615, 6.562], [8.17, 0.663, 5.892], [8.886, 5.684, 7.358], [6.174, 8.886, 11.704], [10.18, 9.269, 11.96], [5.866, 7.651, 12.601], [1.88, 10.378, 6.807], [4.325, 5.118, 12.879], [0.113, 3.004, 11.187], [1.326, 6.252, 10.179], [4.791, 5.529, 8.025], [2.482, 2.277, 13.114], [5.062, 9.995, 12.086], [1.972, 9.331, 8.041], [1.638, 6.504, 7.086], [8.236, 3.988, 10.902], [7.602, 9.644, 11.882], [3.723, 4.604, 11.506], [9.27, 1.555, 6.757], [6.573, 7.714, 6.015], [1.427, 7.772, 10.709], [0.367, 1.914, 6.48], [4.869, 4.063, 5.83], [6.025, 2.006, 12.21], [4.868, 2.918, 8.164], [9.285, 6.987, 6.476], [3.149, 9.836, 9.033], [3.077, 2.633, 16.964], [9.59, 3.572, 8.802], [6.321, 9.27, 5.542], [4.771, 1.081, 12.005], [9.541, 9.507, 8.384], [1.782, 0.034, 10.979], [3.066, 2.214, 6.242], [2.682, 5.51, 10.644], [0.346, 6.641, 6.084], [4.706, 4.787, 19.915], [8.066, 4.548, 19.867], [9.994, 0.558, 20.241], [2.997, 0.849, 22.473], [6.635, 0.632, 20.307], [8.247, 9.941, 21.994], [4.738, 9.742, 19.807], [6.496, 7.536, 24.008], [10.032, 1.689, 18.131], [9.001, 2.953, 16.642], [9.997, 5.571, 20.221], [6.717, 1.762, 18.54], [9.997, 6.097, 22.484], [2.993, 4.722, 23.958], [8.25, 3.432, 23.581], [2.989, 7.062, 16.205], [4.748, 8.684, 23.578], [6.467, 8.635, 20.025], [1.248, 7.213, 22.192], [4.746, 1.967, 22.188], [4.747, 7.215, 22.19], [2.995, 9.973, 23.941], [10.0, 8.457, 20.157], [8.306, 9.701, 19.842], [0.686, 1.777, 16.263], [1.299, 0.495, 18.377], [4.734, 0.916, 18.587], [1.115, 8.327, 18.184], [9.995, 7.535, 24.007], [2.997, 6.096, 22.484], [3.016, 8.63, 19.861], [1.405, 4.64, 19.891], [2.94, 0.568, 20.418], [3.199, 3.437, 19.845], [6.496, 6.099, 22.481], [2.848, 1.785, 18.796], [10.001, 2.282, 24.001], [2.765, 10.74, 15.597], [8.247, 8.686, 23.579], [4.663, 5.847, 18.24], [8.252, 4.691, 22.001], [1.251, 1.966, 22.182], [1.242, 9.938, 21.994], [8.601, 2.796, 19.208], [6.499, 9.978, 23.95], [4.809, 8.467, 18.116], [4.752, 9.939, 21.995], [10.002, 4.725, 23.959], [1.21, 9.622, 19.866], [2.997, 2.279, 24.008], [6.453, 5.933, 20.319], [1.356, 5.767, 18.273], [4.742, 4.689, 22.002], [4.746, 3.432, 23.583], [8.17, 5.742, 18.327], [6.497, 4.725, 23.952], [2.986, 7.271, 18.124], [6.46, 7.26, 18.46], [9.981, 7.089, 18.565], [2.986, 5.929, 20.362], [8.246, 7.216, 22.19], [9.999, 0.847, 22.474], [6.497, 2.285, 24.004], [1.247, 8.682, 23.579], [6.497, 0.85, 22.476], [2.999, 7.533, 24.01], [9.996, 9.976, 23.949], [8.248, 1.966, 22.188], [9.954, 6.9, 16.525], [6.199, 3.526, 19.4], [1.25, 3.431, 23.58], [1.247, 4.687, 21.999], [8.317, 0.458, 18.154], [6.352, 2.098, 16.605], [4.197, 8.791, 14.504], [0.551, 9.146, 15.363], [6.933, 4.116, 14.788], [9.101, 1.15, 12.117], [4.537, 4.696, 15.631], [8.972, 10.149, 14.253], [6.512, 6.963, 16.365], [3.642, 1.176, 13.15], [0.668, 4.455, 15.964], [8.276, 8.267, 18.325], [7.397, 1.672, 10.211], [0.876, 3.025, 18.856], [7.82, 2.346, 15.122], [8.192, 6.035, 15.714], [6.918, 5.375, 12.443], [8.458, 6.856, 13.99]]}, "run_times": ["melt and quench of 2 cells with the learned potential PET-MAD, 64 runs (162 atoms): 1,970 to 12,846 s each on 4 vCPUs (AMD EPYC, Intel Xeon).", "r²SCAN relaxation, 128 runs (162 atoms): 371 to 2,532 s each on 16 vCPUs (AMD EPYC, Intel Xeon).", "HSE06 single point, 4 runs (162 atoms): 584 to 1,464 s each on 16 vCPUs (AMD EPYC, Intel Xeon)."]}